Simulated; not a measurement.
{"formula": "La2Ni4Ge3Sb", "space_group": "P4mm", "property": "orbital make-up of the electronic states", "method": {"name": "r²SCAN, with Löwdin's projections of the states", "program": "our DFT code", "known_error": "In our tests on 61 crystals, our DFT code and VASP agreed within 0.05 eV on a centre and 1 point on a share nine times in ten, but another choice of orbitals often changes a share by 10 to 60% of itself, and typically moves a centre by 0.1 eV, or by 0.3 for an early metal's d and 0.7 for a metal's p."}, "notes": ["Our DFT code projects the states on free atoms' orbitals, made orthogonal by Löwdin's method, and our own script averages over energy, so counts and shares are approximate.", "A shell's centre is the mean energy of the middle 80% of its filled states, over all its element's atoms, and its marks are the means around their 10% and 90% points. Its count includes its share of the bonds, so a formally empty shell has one too.", "Energies are from the Fermi level, and states are counted down to −12 eV, or −17 for La 5d, Ge 4s, Ge 4p, Sb 5s and Sb 5p. A shell may have gaps between its marks, so its centre is a mean and needn't be a level. Weight in a distant band can pull a mark far out, and the centre too.", "Densities of states are of both spins, and are converged to about 5%, except beside narrow peaks and in dips. Those at the Fermi level are averaged over about 0.1 eV, so beside a steep edge they take in its tail.", "The rest of the states lies in shells that aren't named, such as most elements' outer s, or in no orbital, as between the atoms. Most metals' empty p shells aren't projected on, so their neighbours' counts and shares take in part of that weight.", "The d shell of La is wide enough to take in part of the neighbours' states, so its weight in the filled states and at the Fermi level can be too high.", "The f shell of La is empty in the free atom, so its count is mixed in from other states, and its weight in the filled states and at the Fermi level depends much on the projection.", "These states are calculated without spin–orbit coupling, which would split Sb 5p."], "structure": {"cell": {"a": 4.233, "c": 10.123}, "sites": [["La", "1a", 0, 0, 0], ["La", "1b", 0.5, 0.5, 0.486], ["Ni", "2c", 0.5, 0, 0.242], ["Ni", "2c", 0.5, 0, 0.7242], ["Ge", "1a", 0, 0, 0.3518], ["Ge", "1a", 0, 0, 0.6169], ["Ge", "1b", 0.5, 0.5, 0.1387], ["Sb", "1b", 0.5, 0.5, 0.8562]], "relaxed_in": "r²SCAN", "starting_structure": "a calculated one, made by putting other elements into a structure from the Materials Project or the Crystallography Open Database and relaxing it with the learned potential PET-OMat"}, "values": {"filled_shells": {"La 5d": {"electrons_per_atom": 2.3, "centre_eV": -2.63, "lower_mark_eV": null, "upper_mark_eV": -0.3}, "La 4f": {"electrons_per_atom": 0.2, "centre_eV": -1.96, "lower_mark_eV": -5.4, "upper_mark_eV": -0.2}, "Ni 3d": {"electrons_per_atom": 8.9, "centre_eV": -1.86, "lower_mark_eV": -3.2, "upper_mark_eV": -0.6}, "Ge 4s": {"electrons_per_atom": 1.4, "centre_eV": -8.98, "lower_mark_eV": -10.4, "upper_mark_eV": -5.1}, "Ge 4p": {"electrons_per_atom": 3.0, "centre_eV": -3.21, "lower_mark_eV": -6.0, "upper_mark_eV": -0.8}, "Sb 5s": {"electrons_per_atom": 1.5, "centre_eV": -10.16, "lower_mark_eV": -11.1, "upper_mark_eV": -6.0}, "Sb 5p": {"electrons_per_atom": 3.5, "centre_eV": -3.68, "lower_mark_eV": -5.7, "upper_mark_eV": -1.1}}, "states_at_the_fermi_level_per_eV_per_atom": 0.68, "mean_states_per_eV_per_atom_in_ranges_from_the_fermi_level": {"−1.5 to 0 eV": 0.99, "−0.3 to 0 eV": 0.79, "0 to 0.3 eV": 0.49, "0 to 1.5 eV": 0.37}, "shares_at_the_fermi_level_percent": {"Ni 3d": 47, "La 5d": 22, "Ge 4p": 17, "Sb 5p": 4, "La 4f": 2, "Ge 4s": 2, "Sb 5s": 1, "the rest": 5}, "states_at_the_fermi_level_per_eV_per_atom_of_its_element": {"La 5d": 0.75, "La 4f": 0.082, "Ni 3d": 0.81, "Ge 4s": 0.046, "Ge 4p": 0.39, "Sb 5s": 0.041, "Sb 5p": 0.25}}, "ground_state": {"method": "r²SCAN", "program": "our DFT code", "energy_above_hull_meV_per_atom": 40, "magnetic_order": "none"}, "notes_on_the_results": {"notes": ["Part of La 5d lies far down, among the s bands, which pull its lower mark down to −8.2 eV, so that isn't given as a value.", "Within 1.5 eV of the Fermi level the density of states, per eV and atom and averaged over about 0.1 eV, is highest (2.76) at the lower end of that range. Within 1.5 eV of the Fermi level it is lowest (0.18) at +1.10 eV."]}, "run_times": {"this_property": ["Our DFT code, r²SCAN single point with density of states (10 atoms, 324 k-points, 1,792-point k-mesh for the density of states): 39 s on 16 vCPUs (AMD EPYC)."]}}